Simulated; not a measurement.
{"formula": "Cs2NaGaF6", "space_group": "R-3m", "property": "dielectric response", "method": {"name": "r²SCAN perturbation theory, at 0 K", "program": "dft", "known_error": "In our tests against measurements, in r²SCAN, electronic permittivities of main-group and closed-shell compounds were typically 4% too high (65 crystals), and static ones under 20 were 4% off (85, mostly measured at room temperature)."}, "notes": ["The indices and the reflectance, at normal incidence, hold well below the gap and above the vibrations, and the polarisability is by Clausius and Mossotti's relation. A single permittivity is a mean over directions, and the single index and the reflectance follow from the mean electronic permittivity. The principal indices are listed lowest first, and the birefringence is their spread.", "Tensors have x along a and y in the plane of a and b, and a Born tensor is that of the atom at its site's listed position, with a row for each direction of the field. An element's sites are numbered in the structure's order.", "The listed frequencies are harmonic, at Γ and transverse, with each degenerate set given once. Stability away from Γ wasn't calculated.", "The remaining notes are on the crystal's structure and ground state.", "The gap of a halide in r²SCAN is typically 25 to 35% too narrow, by our tests."], "structure": {"cell": {"a": 6.227, "c": 30.17}, "sites": [["Cs", "6c", 0, 0, 0.1278], ["Cs", "6c", 0, 0, 0.2818], ["Na", "6c", 0, 0, 0.403], ["Ga", "3a", 0, 0, 0], ["Ga", "3b", 0, 0, 0.5], ["F", "18h", 0.1411, 0.8589, 0.4621], ["F", "18h", 0.1458, 0.8542, 0.036]], "relaxed_in": "r²SCAN", "starting_structure": "a calculated one from the Materials Project"}, "values": {"static_permittivity": 6.32, "electronic_permittivity": 2.22, "ionic_permittivity": 4.1, "refractive_index": 1.49, "principal_refractive_indices": [1.485, 1.491, 1.491], "birefringence": 0.006, "reflectance_below_the_gap": 0.039, "electronic_polarisability_Å3_per_formula_unit": 11.6, "static_permittivity_tensor": [[6.16, 0, 0], [0, 6.16, 0], [0, 0, 6.65]], "electronic_permittivity_tensor": [[2.22, 0, 0], [0, 2.22, 0], [0, 0, 2.2]], "born_charges_e": [{"site": "Cs1", "mean": 1.34, "tensor": [[1.36, 0, 0], [0, 1.36, 0], [0, 0, 1.31]]}, {"site": "Cs2", "mean": 1.35, "tensor": [[1.38, 0, 0], [0, 1.38, 0], [0, 0, 1.29]]}, {"site": "Na", "mean": 1.12, "tensor": [[1.1, 0, 0], [0, 1.1, 0], [0, 0, 1.15]]}, {"site": "Ga1", "mean": 2.9, "tensor": [[2.87, 0, 0], [0, 2.87, 0], [0, 0, 2.97]]}, {"site": "Ga2", "mean": 2.93, "tensor": [[2.99, 0, 0], [0, 2.99, 0], [0, 0, 2.8]]}, {"site": "F1", "mean": -1.13, "tensor": [[-1.19, 0.09, 0.22], [0.09, -1.09, -0.13], [0.18, -0.1, -1.1]]}, {"site": "F2", "mean": -1.11, "tensor": [[-1.17, 0.1, -0.16], [0.1, -1.06, 0.09], [-0.17, 0.1, -1.11]]}], "infrared_active_frequencies_cm-1": [55, 65, 85, 95, 108, 126, 176, 196, 222, 235, 275, 284, 287, 327, 452, 461, 468, 506], "permittivity_that_each_adds": [0.03, 0.2, 0.68, 0.83, 0.67, 0.02, 0.04, 0.26, 0.01, 0.37, 0.53, 0.01, 0.08, 0.04, 0.22, 0.03, 0.1, 0.0], "other_optical_frequencies_cm-1": [56, 60, 76, 78, 95, 104, 114, 133, 175, 190, 201, 223, 262, 265, 272, 314, 357, 366, 511, 521], "highest_polar_longitudinal_frequency_cm-1": 513}, "ground_state": {"method": "r²SCAN", "program": "dft", "energy_above_hull_meV_per_atom": 0, "magnetic_order": "none"}, "notes_on_the_results": {"notes": ["Of the 4.10 that the ions add to the mean permittivity, 0.83 comes from the vibration at 95 cm⁻¹ (kinetic energy 39% Cs, 34% F and 20% Ga), 0.68 from that at 85 cm⁻¹ (51% Cs, 27% F and 16% Ga) and 0.67 from that at 108 cm⁻¹ (39% F, 33% Cs and 27% Ga). The lowest vibration that adds 0.1 or more is at 65 cm⁻¹ (92% Cs), and adds 0.20. The polar vibrations' mean frequency, weighted by what each adds and taken over inverse squares, is 113 cm⁻¹.", "The lowest optical vibration's kinetic energy is 70% Cs, 16% F and 12% Ga, and the highest one's 99% F.", "The structure's symmetry forbids piezoelectricity."]}, "run_times": {"this_property": ["r²SCAN DFPT Γ-point phonons, permittivity and Born charges with their ground state (20 atoms, 32 k-points, further k-points of its own for the field's response): 38 s on 16 vCPUs (AMD EPYC)."]}}